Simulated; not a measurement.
{"material": "WC on Ge(111)", "family": "metallic compounds on silicon and germanium", "design": {"semiconductor": "Ge", "face": "(111)", "contact": "WC"}, "name": "WC on Ge(111)", "semiconductor": "Ge", "semiconductor_face": "(111)", "contact": "WC", "contact_structure": "WC type", "contact_space_group": "P-6m2", "spin": "none, so any magnetic order is left out", "terminating_element": null, "segregated_element": null, "method": "Periodic cells of alternating semiconductor and contact, each with two interfaces and its own orientation of the contact, which takes the strain. The learned potential PET-MAD chose each cell's endings and arrangement. Our DFT code then relaxed all but the semiconductor's middle in r²SCAN (PAW, 480 eV). A barrier joins r²SCAN's Fermi level to the bulk's HSE06 band edges through the electrostatic potential in that middle, with spin–orbit coupling in the valence edge. It and the interface energy are means of the cell's two interfaces. The interface energy is against the bulk semiconductor and the strained contact, whose strain energy is the learned potential's, at the chemical potentials given, which are in the middle of any range that is left free, and against the pure element for any added atoms. That with no reservoir has each cell at the potentials that favour it least, of those that the two crystals allow. A relaxation has settled once its forces are under 0.12 eV/Å and the next step promises under 0.03 eV, or once they are under 0.35 eV/Å and two steps have gained under 0.03 eV.", "check_against_measurements": {"summary": "This method failed its comparison with measurements on such contacts. Against published barriers of 12 compound contacts on Si and Ge, half of them sputtered nitrides and most with one reading, it was 0.30 eV off (root mean square). The difference between two contacts was 0.36 eV off, which is worse than the 0.26 eV of predicting none, and had the right sign in only 7 of 18 pairs that differ by 0.2 eV or more. Three of the nitrides, including the worst miss, had an amorphous layer at the interface, which the calculation lacks, but it fails without them too. SiGe and interface energies are unchecked. So these values are this method's, and aren't known to be a real contact's.", "properties": {}}, "known_limit": "In the comparison with measurements, six of the seven contacts on Ge whose electron barriers were calculated under 0.35 eV measure 0.49 to 0.60 eV. So a low calculated electron barrier on Ge, or a high one for holes, is probably not a real contact's.", "notes": ["every interface is clean and at 0 K; the search lets the outer 3 to 4 Å of each crystal mix, which for a reactive metal can take up most or all of the contact, as that may be only 11 Å thick", "the search is short and can miss the lowest arrangement, and the barriers have no image lowering or band bending", "the k-mesh is shifted to leave out the zone's centre, so states at a band's very edge aren't sampled; a negative barrier means that the Fermi level lies in the band, and its size is rough", "VASP supplied the band edges' small steps from the k-mesh to the true extrema, and the spin–orbit shift"], "electron_barrier_eV": 0.57, "hole_barrier_eV": 0.09, "hse06_band_gap_eV": 0.65, "interface_energy_J_per_m2": 2.56, "interface_energy_with_no_reservoir_J_per_m2": 2.81, "values_are": "means over the cells", "cells_without_a_result": 0, "barrier_standard_error_eV": 0.1, "barrier_standard_error_is": "from the 0.14 eV by which such a contact's cells usually scatter", "chemical_potentials_against_the_elements_eV": {"Ge": 0.0, "W": -0.23, "C": -0.23}, "cells": [{"contact_face": "(0001)", "contact_strains_percent": [1.1, 1.1], "area_angstrom2": 97.6, "formula": "C52Ge110W65", "electron_barrier_eV": 0.58, "hole_barrier_eV": 0.07, "interface_energy_J_per_m2": 2.57, "k_mesh": [4, 4, 1], "largest_force_eV_per_angstrom": 0.105, "relaxation_settled": true, "thickest_mixed_layer_angstrom": 0.0, "contact_atoms": 117, "contact_atoms_over_3.6_angstrom_from_the_semiconductors": 65, "structure_from_the_learned_potential": {"lattice_angstrom": [[-2.007, 10.427, 0.0], [-8.027, -6.951, 0.0], [1.379, 5.979, 37.67]], "species": ["W", "W", "W", "W", "W", "W", "W", "W", "W", "W", "W", "W", "W", "C", "C", "C", "C", "C", "C", "C", "C", "C", "C", "C", "C", "C", "W", "W", "W", "W", "W", "W", "W", "W", "W", "W", "W", "W", "W", "Ge", "Ge", "Ge", "Ge", "Ge", "Ge", "Ge", "Ge", "Ge", "Ge", "Ge", "Ge", "Ge", "Ge", "Ge", "Ge", "Ge", "Ge", "Ge", "Ge", "Ge", "Ge", "Ge", "Ge", "Ge", "Ge", "Ge", "Ge", "Ge", "Ge", "Ge", "Ge", "Ge", "Ge", "Ge", "Ge", "Ge", "Ge", "Ge", "Ge", "Ge", "Ge", "Ge", "Ge", "Ge", "Ge", "Ge", "Ge", "Ge", "Ge", "Ge", "Ge", "Ge", "Ge", "Ge", "Ge", "Ge", "Ge", "Ge", "Ge", "Ge", "Ge", "Ge", "Ge", "Ge", "Ge", "Ge", "Ge", "Ge", "Ge", "Ge", "Ge", "Ge", "Ge", "Ge", "Ge", "Ge", "Ge", "Ge", "Ge", "Ge", "Ge", "Ge", "Ge", "Ge", "Ge", "Ge", "Ge", "Ge", "Ge", "Ge", "Ge", "Ge", "Ge", "Ge", "Ge", "Ge", "Ge", "Ge", "Ge", "Ge", "Ge", "Ge", "Ge", "Ge", "Ge", "Ge", "Ge", "Ge", "Ge", "W", "W", "W", "W", "W", "W", "W", "W", "W", "W", "W", "W", "W", "C", "C", "C", "C", "C", "C", "C", "C", "C", "C", "C", "C", "C", "W", "W", "W", "W", "W", "W", "W", "W", "W", "W", "W", "W", "W", "C", "C", "C", "C", "C", "C", "C", "C", "C", "C", "C", "C", "C", "W", "W", "W", "W", "W", "W", "W", "W", "W", "W", "W", "W", "W", "C", "C", "C", "C", "C", "C", "C", "C", "C", "C", "C", "C", "C"], "cartesian_positions_angstrom": [[-4.473, -2.765, -15.991], [-7.406, -2.497, -15.991], [-6.172, -5.171, -15.99], [-8.639, 0.177, -15.995], [-9.877, 2.851, -15.995], [-3.547, 7.394, -15.995], [-1.08, 2.048, -15.985], [-5.706, -0.089, -15.984], [-5.244, 4.986, -15.984], [-2.778, -0.357, -15.986], [-2.312, 4.719, -15.985], [-6.941, 2.584, -15.984], [-4.01, 2.315, -15.974], [-2.004, 8.107, -14.586], [-7.56, -4.187, -14.571], [-5.86, -1.788, -14.571], [-6.64, 5.967, -14.571], [-8.787, -1.518, -14.574], [-2.935, -2.06, -14.575], [-1.238, 0.356, -14.574], [-8.337, 3.57, -14.574], [-3.702, 5.696, -14.573], [-7.094, 0.892, -14.573], [-2.468, 3.024, -14.557], [-4.167, 0.623, -14.557], [-5.397, 3.296, -14.556], [-9.884, 2.853, -13.183], [-8.63, 0.179, -13.183], [-3.546, 7.384, -13.183], [-7.39, -2.5, -13.171], [-4.479, -2.778, -13.171], [-6.177, -5.161, -13.17], [-2.292, 4.724, -13.17], [-2.779, -0.378, -13.17], [-6.954, 2.594, -13.168], [-1.06, 2.052, -13.159], [-5.708, -0.109, -13.158], [-5.255, 4.998, -13.157], [-4.008, 2.314, -13.114], [-1.998, 8.109, -11.12], [-1.225, 0.335, -11.095], [-3.684, 5.721, -11.095], [-7.119, 0.889, -11.092], [-2.43, 3.055, -11.082], [-4.159, 0.578, -11.083], [-5.44, 3.316, -11.083], [-8.773, -1.463, -11.077], [-2.892, -2.095, -11.075], [-8.39, 3.551, -11.074], [-7.558, -4.174, -11.032], [-5.844, -1.794, -11.031], [-6.644, 5.962, -11.031], [-6.014, -3.477, -8.786], [-4.061, 6.935, -8.748], [-8.004, -6.903, -8.745], [-7.983, -0.034, -8.742], [-2.004, 8.109, -7.974], [-5.962, 3.447, -8.609], [-4.01, 0.057, -8.61], [-2.051, 3.442, -8.608], [-8.019, -2.345, -7.813], [-4.034, -2.305, -7.812], [-7.997, 4.649, -7.811], [-1.979, 1.154, -7.753], [-6.025, 1.141, -7.751], [-4.017, 4.651, -7.752], [-8.027, -2.317, -5.325], [-2.007, 8.11, -5.325], [-6.02, 1.158, -5.325], [-8.027, 4.634, -5.325], [-2.007, 1.158, -5.325], [-4.013, 4.634, -5.325], [-4.013, -2.317, -5.325], [-6.02, -1.158, -4.506], [-8.027, 2.317, -4.506], [-4.013, 2.317, -4.506], [-6.02, 5.793, -4.506], [-8.027, -4.634, -4.506], [-2.007, 5.793, -4.506], [-2.007, -1.158, -4.506], [-6.02, -1.158, -2.048], [-8.027, 2.317, -2.048], [-4.013, 2.317, -2.048], [-6.02, 5.793, -2.048], [-8.027, -4.634, -2.048], [-2.007, 5.793, -2.048], [-2.007, -1.158, -2.048], [-4.013, 0.0, -1.229], [-6.02, 3.476, -1.229], [-2.007, 3.476, -1.229], [-4.013, 6.951, -1.229], [-6.02, -3.476, -1.229], [-8.027, 0.0, -1.229], [-2.007, 10.427, -1.229], [-4.013, 0.0, 1.229], [-6.02, 3.476, 1.229], [-2.007, 3.476, 1.229], [-4.013, 6.951, 1.229], [-6.02, -3.476, 1.229], [-8.027, 0.0, 1.229], [0.0, 0.0, 1.229], [-2.007, 1.158, 2.048], [-4.013, 4.634, 2.048], [-8.027, -2.317, 2.048], [-2.007, 8.11, 2.048], [-4.013, -2.317, 2.048], [-6.02, 1.158, 2.048], [-8.027, 4.634, 2.048], [-2.007, 1.158, 4.506], [-4.013, 4.634, 4.506], [-8.027, -2.317, 4.506], [-2.007, 8.11, 4.506], [-4.013, -2.317, 4.506], [-6.02, 1.158, 4.506], [-8.027, 4.634, 4.506], [-8.027, -4.634, 5.325], [-2.007, 5.793, 5.325], [-6.02, -1.158, 5.325], [-8.027, 2.317, 5.325], [-2.007, -1.158, 5.325], [-4.013, 2.317, 5.325], [-6.02, 5.793, 5.325], [-6.003, -1.134, 7.745], [-2.037, 5.802, 7.744], [-8.02, -4.657, 7.745], [-7.999, 2.306, 7.82], [-6.049, 5.774, 7.823], [-4.02, 2.354, 7.822], [-2.011, -1.156, 7.924], [-8.031, -0.065, 8.597], [-6.082, -3.438, 8.597], [-1.951, 3.513, 8.598], [-10.006, 3.473, 8.731], [-4.035, 6.928, 8.734], [-4.029, 0.034, 8.736], [-6.024, 3.476, 8.826], [-4.498, 4.221, 11.064], [-2.016, -1.151, 11.107], [-7.424, 4.441, 11.066], [-6.156, 1.796, 11.066], [-9.145, 2.055, 11.073], [-5.706, 6.9, 11.076], [-3.228, 1.501, 11.076], [-2.822, 6.636, 11.077], [-1.597, 3.893, 11.072], [-6.586, -3.316, 11.072], [-7.884, -0.554, 11.072], [-0.325, 1.206, 11.077], [-4.906, -0.863, 11.08], [-6.485, -1.59, 13.132], [-1.409, 5.626, 13.131], [-8.188, -4.013, 13.132], [-3.104, 3.211, 13.165], [-7.728, 1.089, 13.165], [-5.248, -4.276, 13.167], [-6.029, 3.483, 13.168], [-4.777, 0.809, 13.172], [-4.338, 5.905, 13.172], [-3.55, -1.854, 13.19], [-2.646, 8.3, 13.19], [-8.97, 3.736, 13.173], [-1.857, 0.528, 13.19], [-7.885, -0.618, 14.555], [-6.65, -3.287, 14.555], [-1.552, 3.93, 14.555], [-4.953, -0.88, 14.574], [-2.79, 6.6, 14.574], [-0.316, 1.257, 14.574], [-3.249, 1.524, 14.579], [-9.12, 2.056, 14.58], [-5.724, 6.873, 14.58], [-4.489, 4.199, 14.575], [-6.184, 1.791, 14.575], [-7.421, 4.462, 14.576], [-2.018, -1.15, 14.592], [-6.495, -1.597, 15.979], [-1.396, 5.62, 15.98], [-8.189, -4.0, 15.979], [-7.726, 1.075, 15.988], [-3.094, 3.218, 15.988], [-5.259, -4.269, 15.988], [-4.796, 0.81, 15.993], [-4.329, 5.888, 15.994], [-8.96, 3.752, 15.994], [-3.562, -1.864, 15.999], [-1.859, 0.545, 15.999], [-2.631, 8.293, 16.0], [-6.028, 3.483, 15.994], [-2.785, 6.6, 17.413], [-9.115, 2.057, 17.416], [-2.015, -1.151, 17.42], [-4.485, 4.196, 17.413], [-7.418, 4.464, 17.413], [-0.316, 1.258, 17.412], [-3.251, 1.524, 17.414], [-5.72, 6.869, 17.414], [-6.647, -3.289, 17.404], [-1.551, 3.93, 17.405], [-4.951, -0.884, 17.412], [-7.882, -0.617, 17.405], [-6.184, 1.79, 17.413], [-2.631, 8.295, 18.842], [-8.96, 3.75, 18.838], [-1.859, 0.542, 18.84], [-4.329, 5.889, 18.838], [-5.256, -4.27, 18.835], [-8.188, -4.002, 18.833], [-3.094, 3.216, 18.835], [-3.558, -1.864, 18.839], [-6.492, -1.597, 18.832], [-1.397, 5.622, 18.834], [-4.793, 0.809, 18.837], [-7.726, 1.076, 18.837], [-6.028, 3.483, 18.836], [-2.786, 6.603, 20.265], [-9.116, 2.055, 20.265], [-2.013, -1.152, 20.266], [-4.484, 4.196, 20.259], [-7.418, 4.462, 20.258], [-0.316, 1.254, 20.259], [-3.249, 1.522, 20.26], [-5.718, 6.87, 20.26], [-6.646, -3.29, 20.253], [-1.552, 3.929, 20.256], [-4.948, -0.884, 20.258], [-7.883, -0.617, 20.257], [-6.184, 1.789, 20.259]]}, "structure_relaxed_in_r2scan": {"lattice_angstrom": [[-2.007, 10.427, 0.0], [-8.027, -6.951, 0.0], [1.376, 5.982, 37.765]], "species": ["W", "W", "W", "W", "W", "W", "W", "W", "W", "W", "W", "W", "W", "C", "C", "C", "C", "C", "C", "C", "C", "C", "C", "C", "C", "C", "W", "W", "W", "W", "W", "W", "W", "W", "W", "W", "W", "W", "W", "Ge", "Ge", "Ge", "Ge", "Ge", "Ge", "Ge", "Ge", "Ge", "Ge", "Ge", "Ge", "Ge", "Ge", "Ge", "Ge", "Ge", "Ge", "Ge", "Ge", "Ge", "Ge", "Ge", "Ge", "Ge", "Ge", "Ge", "Ge", "Ge", "Ge", "Ge", "Ge", "Ge", "Ge", "Ge", "Ge", "Ge", "Ge", "Ge", "Ge", "Ge", "Ge", "Ge", "Ge", "Ge", "Ge", "Ge", "Ge", "Ge", "Ge", "Ge", "Ge", "Ge", "Ge", "Ge", "Ge", "Ge", "Ge", "Ge", "Ge", "Ge", "Ge", "Ge", "Ge", "Ge", "Ge", "Ge", "Ge", "Ge", "Ge", "Ge", "Ge", "Ge", "Ge", "Ge", "Ge", "Ge", "Ge", "Ge", "Ge", "Ge", "Ge", "Ge", "Ge", "Ge", "Ge", "Ge", "Ge", "Ge", "Ge", "Ge", "Ge", "Ge", "Ge", "Ge", "Ge", "Ge", "Ge", "Ge", "Ge", "Ge", "Ge", "Ge", "Ge", "Ge", "Ge", "Ge", "Ge", "Ge", "Ge", "W", "W", "W", "W", "W", "W", "W", "W", "W", "W", "W", "W", "W", "C", "C", "C", "C", "C", "C", "C", "C", "C", "C", "C", "C", "C", "W", "W", "W", "W", "W", "W", "W", "W", "W", "W", "W", "W", "W", "C", "C", "C", "C", "C", "C", "C", "C", "C", "C", "C", "C", "C", "W", "W", "W", "W", "W", "W", "W", "W", "W", "W", "W", "W", "W", "C", "C", "C", "C", "C", "C", "C", "C", "C", "C", "C", "C", "C"], "cartesian_positions_angstrom": [[-4.474, -2.768, -16.058], [-7.405, -2.499, -16.058], [-6.172, -5.173, -16.056], [-8.642, 0.175, -16.068], [-9.878, 2.846, -16.068], [-3.546, 7.393, -16.068], [-1.078, 2.044, -16.057], [-5.71, -0.093, -16.058], [-5.243, 4.988, -16.054], [-2.78, -0.36, -16.063], [-2.31, 4.716, -16.06], [-6.943, 2.583, -16.06], [-4.01, 2.313, -16.048], [-2.003, 8.107, -14.635], [-7.566, -4.191, -14.608], [-5.862, -1.781, -14.61], [-6.633, 5.963, -14.609], [-8.795, -1.522, -14.625], [-2.934, -2.055, -14.625], [-1.247, 0.354, -14.627], [-8.334, 3.565, -14.624], [-3.693, 5.689, -14.622], [-7.093, 0.898, -14.626], [-2.472, 3.016, -14.611], [-4.176, 0.627, -14.612], [-5.39, 3.295, -14.609], [-9.892, 2.865, -13.272], [-8.625, 0.18, -13.274], [-3.548, 7.387, -13.274], [-7.4, -2.489, -13.243], [-4.473, -2.771, -13.243], [-6.178, -5.167, -13.242], [-2.291, 4.702, -13.26], [-2.802, -0.369, -13.263], [-6.943, 2.605, -13.262], [-1.079, 2.036, -13.245], [-5.719, -0.079, -13.242], [-5.233, 4.992, -13.243], [-4.019, 2.316, -13.21], [-1.991, 8.118, -11.126], [-1.222, 0.266, -11.101], [-3.609, 5.775, -11.099], [-7.183, 0.905, -11.099], [-2.376, 3.012, -11.09], [-4.164, 0.566, -11.092], [-5.46, 3.363, -11.091], [-8.799, -1.444, -11.064], [-2.857, -2.081, -11.072], [-8.39, 3.518, -11.07], [-7.544, -4.141, -11.063], [-5.818, -1.802, -11.063], [-6.659, 5.96, -11.068], [-6.018, -3.47, -8.765], [-4.064, 6.902, -8.701], [-8.039, -6.876, -8.704], [-7.961, -0.016, -8.7], [-2.006, 8.114, -7.945], [-5.992, 3.46, -8.605], [-4.009, 0.036, -8.608], [-2.034, 3.46, -8.606], [-8.005, -2.322, -7.8], [-4.027, -2.328, -7.8], [-8.024, 4.66, -7.801], [-1.993, 1.166, -7.753], [-6.013, 1.148, -7.756], [-4.019, 4.634, -7.756], [-8.027, -2.317, -5.325], [-2.007, 8.11, -5.325], [-6.02, 1.158, -5.325], [-8.027, 4.634, -5.325], [-2.007, 1.158, -5.325], [-4.013, 4.634, -5.325], [-4.013, -2.317, -5.325], [-6.02, -1.158, -4.506], [-8.027, 2.317, -4.506], [-4.013, 2.317, -4.506], [-6.02, 5.793, -4.506], [-8.027, -4.634, -4.506], [-2.007, 5.793, -4.506], [-2.007, -1.158, -4.506], [-6.02, -1.158, -2.048], [-8.027, 2.317, -2.048], [-4.013, 2.317, -2.048], [-6.02, 5.793, -2.048], [-8.027, -4.634, -2.048], [-2.007, 5.793, -2.048], [-2.007, -1.158, -2.048], [-4.013, 0.0, -1.229], [-6.02, 3.476, -1.229], [-2.007, 3.476, -1.229], [-4.013, 6.951, -1.229], [-6.02, -3.476, -1.229], [-8.027, 0.0, -1.229], [-2.007, 10.427, -1.229], [-4.013, 0.0, 1.229], [-6.02, 3.476, 1.229], [-2.007, 3.476, 1.229], [-4.013, 6.951, 1.229], [-6.02, -3.476, 1.229], [-8.027, 0.0, 1.229], [0.0, 0.0, 1.229], [-2.007, 1.158, 2.048], [-4.013, 4.634, 2.048], [-8.027, -2.317, 2.048], [-2.007, 8.11, 2.048], [-4.013, -2.317, 2.048], [-6.02, 1.158, 2.048], [-8.027, 4.634, 2.048], [-2.007, 1.158, 4.506], [-4.013, 4.634, 4.506], [-8.027, -2.317, 4.506], [-2.007, 8.11, 4.506], [-4.013, -2.317, 4.506], [-6.02, 1.158, 4.506], [-8.027, 4.634, 4.506], [-8.027, -4.634, 5.325], [-2.007, 5.793, 5.325], [-6.02, -1.158, 5.325], [-8.027, 2.317, 5.325], [-2.007, -1.158, 5.325], [-4.013, 2.317, 5.325], [-6.02, 5.793, 5.325], [-6.022, -1.167, 7.741], [-1.996, 5.793, 7.74], [-8.03, -4.624, 7.741], [-8.029, 2.352, 7.833], [-5.982, 5.771, 7.839], [-4.034, 2.288, 7.829], [-2.004, -1.159, 7.845], [-8.014, -0.04, 8.598], [-6.05, -3.468, 8.601], [-1.976, 3.5, 8.601], [-10.06, 3.539, 8.68], [-3.934, 6.944, 8.683], [-4.047, -0.064, 8.688], [-6.008, 3.459, 8.783], [-4.522, 4.261, 11.087], [-2.006, -1.145, 11.116], [-7.448, 4.396, 11.09], [-6.089, 1.817, 11.079], [-9.128, 1.994, 11.071], [-5.754, 6.93, 11.065], [-3.19, 1.534, 11.067], [-2.882, 6.642, 11.096], [-1.654, 3.884, 11.086], [-6.543, -3.365, 11.088], [-7.854, -0.5, 11.084], [-0.288, 1.151, 11.089], [-4.867, -0.83, 11.094], [-6.489, -1.592, 13.214], [-1.408, 5.628, 13.213], [-8.198, -4.011, 13.207], [-3.097, 3.232, 13.26], [-7.71, 1.071, 13.262], [-5.273, -4.272, 13.259], [-6.034, 3.487, 13.25], [-4.773, 0.812, 13.259], [-4.346, 5.915, 13.26], [-3.56, -1.851, 13.27], [-2.634, 8.29, 13.269], [-8.979, 3.728, 13.262], [-1.855, 0.548, 13.265], [-7.882, -0.628, 14.6], [-6.659, -3.286, 14.601], [-1.548, 3.934, 14.599], [-4.959, -0.882, 14.617], [-2.786, 6.593, 14.616], [-0.315, 1.261, 14.617], [-3.247, 1.532, 14.627], [-9.112, 2.044, 14.627], [-5.734, 6.872, 14.627], [-4.49, 4.203, 14.619], [-6.178, 1.786, 14.622], [-7.428, 4.46, 14.62], [-2.015, -1.151, 14.626], [-6.494, -1.598, 16.045], [-1.399, 5.62, 16.045], [-8.191, -4.002, 16.044], [-7.725, 1.075, 16.058], [-3.098, 3.217, 16.058], [-5.262, -4.272, 16.056], [-4.794, 0.81, 16.061], [-4.334, 5.889, 16.06], [-8.963, 3.749, 16.062], [-3.563, -1.864, 16.064], [-1.861, 0.544, 16.064], [-2.634, 8.293, 16.065], [-6.031, 3.482, 16.056], [-2.788, 6.6, 17.461], [-9.116, 2.055, 17.464], [-2.017, -1.152, 17.466], [-4.489, 4.195, 17.463], [-7.42, 4.462, 17.463], [-0.32, 1.257, 17.46], [-3.252, 1.524, 17.464], [-5.723, 6.869, 17.464], [-6.652, -3.289, 17.456], [-1.553, 3.93, 17.456], [-4.952, -0.884, 17.461], [-7.884, -0.62, 17.456], [-6.185, 1.789, 17.464], [-2.634, 8.294, 18.886], [-8.962, 3.748, 18.882], [-1.862, 0.541, 18.884], [-4.332, 5.889, 18.882], [-5.259, -4.271, 18.878], [-8.192, -4.004, 18.876], [-3.097, 3.216, 18.881], [-3.56, -1.864, 18.883], [-6.494, -1.598, 18.876], [-1.4, 5.621, 18.877], [-4.795, 0.809, 18.883], [-7.728, 1.074, 18.882], [-6.03, 3.481, 18.882], [-2.791, 6.603, 20.303], [-9.118, 2.055, 20.303], [-2.015, -1.151, 20.305], [-4.487, 4.196, 20.303], [-7.418, 4.461, 20.3], [-0.319, 1.253, 20.3], [-3.252, 1.522, 20.304], [-5.721, 6.871, 20.3], [-6.649, -3.29, 20.294], [-1.556, 3.929, 20.299], [-4.95, -0.883, 20.301], [-7.885, -0.617, 20.298], [-6.185, 1.788, 20.304]]}}, {"contact_face": "(0001)", "contact_strains_percent": [1.1, 1.1], "area_angstrom2": 97.6, "formula": "C52Ge110W65", "electron_barrier_eV": 0.55, "hole_barrier_eV": 0.1, "interface_energy_J_per_m2": 2.54, "k_mesh": [4, 4, 1], "largest_force_eV_per_angstrom": 0.09, "relaxation_settled": true, "thickest_mixed_layer_angstrom": 0.0, "contact_atoms": 117, "contact_atoms_over_3.6_angstrom_from_the_semiconductors": 65, "structure_from_the_learned_potential": {"lattice_angstrom": [[-2.007, 10.427, 0.0], [-8.027, -6.951, 0.0], [2.462, -3.904, 37.666]], "species": ["W", "W", "W", "W", "W", "W", "W", "W", "W", "W", "W", "W", "W", "C", "C", "C", "C", "C", "C", "C", "C", "C", "C", "C", "C", "C", "W", "W", "W", "W", "W", "W", "W", "W", "W", "W", "W", "W", "W", "Ge", "Ge", "Ge", "Ge", "Ge", "Ge", "Ge", "Ge", "Ge", "Ge", "Ge", "Ge", "Ge", "Ge", "Ge", "Ge", "Ge", "Ge", "Ge", "Ge", "Ge", "Ge", "Ge", "Ge", "Ge", "Ge", "Ge", "Ge", "Ge", "Ge", "Ge", "Ge", "Ge", "Ge", "Ge", "Ge", "Ge", "Ge", "Ge", "Ge", "Ge", "Ge", "Ge", "Ge", "Ge", "Ge", "Ge", "Ge", "Ge", "Ge", "Ge", "Ge", "Ge", "Ge", "Ge", "Ge", "Ge", "Ge", "Ge", "Ge", "Ge", "Ge", "Ge", "Ge", "Ge", "Ge", "Ge", "Ge", "Ge", "Ge", "Ge", "Ge", "Ge", "Ge", "Ge", "Ge", "Ge", "Ge", "Ge", "Ge", "Ge", "Ge", "Ge", "Ge", "Ge", "Ge", "Ge", "Ge", "Ge", "Ge", "Ge", "Ge", "Ge", "Ge", "Ge", "Ge", "Ge", "Ge", "Ge", "Ge", "Ge", "Ge", "Ge", "Ge", "Ge", "Ge", "Ge", "Ge", "Ge", "Ge", "W", "W", "W", "W", "W", "W", "W", "W", "W", "W", "W", "W", "W", "C", "C", "C", "C", "C", "C", "C", "C", "C", "C", "C", "C", "C", "W", "W", "W", "W", "W", "W", "W", "W", "W", "W", "W", "W", "W", "C", "C", "C", "C", "C", "C", "C", "C", "C", "C", "C", "C", "C", "W", "W", "W", "W", "W", "W", "W", "W", "W", "W", "W", "W", "W", "C", "C", "C", "C", "C", "C", "C", "C", "C", "C", "C", "C", "C"], "cartesian_positions_angstrom": [[-10.026, 3.47, -15.987], [-7.864, -4.014, -15.984], [-7.402, 4.807, -15.985], [-2.462, 1.598, -15.985], [-2.153, 7.482, -15.986], [-2.617, -1.342, -15.983], [-2.307, 4.54, -15.987], [-7.555, 1.866, -15.983], [-4.932, 3.202, -15.987], [-4.778, 6.145, -15.987], [-5.242, -2.679, -15.982], [-5.085, 0.261, -15.982], [-7.71, -1.073, -15.982], [-1.537, 3.022, -14.575], [-6.631, 3.294, -14.574], [-3.848, 7.569, -14.575], [-1.694, 0.083, -14.566], [-7.092, -5.526, -14.566], [-9.25, 1.952, -14.566], [-4.005, 4.629, -14.573], [-6.939, -2.59, -14.564], [-4.314, -1.253, -14.563], [-6.784, 0.353, -14.563], [-1.381, 5.972, -14.566], [-6.48, 6.229, -14.565], [-4.154, 1.685, -14.565], [-10.024, 3.472, -13.179], [-2.308, 4.541, -13.173], [-4.929, 3.206, -13.174], [-4.775, 6.144, -13.173], [-2.15, 7.482, -13.161], [-7.401, 4.809, -13.158], [-2.46, 1.599, -13.158], [-7.863, -4.009, -13.158], [-5.244, -2.695, -13.158], [-7.721, -1.061, -13.158], [-2.618, -1.345, -13.156], [-7.55, 1.867, -13.156], [-5.068, 0.267, -13.158], [-4.002, 4.63, -11.074], [-6.58, 3.302, -11.094], [-1.566, 3.063, -11.094], [-3.864, 7.526, -11.095], [-1.656, 0.066, -11.082], [-7.127, -5.549, -11.08], [-9.257, 1.994, -11.08], [-6.905, -2.585, -11.072], [-4.334, -1.226, -11.072], [-6.8, 0.323, -11.07], [-1.403, 5.964, -11.026], [-4.15, 1.705, -11.025], [-6.462, 6.216, -11.024], [-10.028, 3.473, -8.804], [-4.036, 0.073, -8.723], [-8.066, -0.062, -8.723], [-4.01, 4.633, -7.988], [-5.937, -3.491, -8.724], [-3.985, 7.054, -8.619], [-1.923, 3.402, -8.617], [-6.117, 3.439, -8.618], [-1.963, 8.139, -7.779], [-1.992, 1.108, -7.777], [-8.069, 4.649, -7.778], [-6.068, 1.123, -7.776], [-7.965, -2.349, -7.778], [-4.01, -2.254, -7.778], [-8.027, -2.317, -5.325], [-2.007, 8.11, -5.325], [-6.02, 1.158, -5.325], [-8.027, 4.634, -5.325], [-2.007, 1.158, -5.325], [-4.013, 4.634, -5.325], [-4.013, -2.317, -5.325], [-6.02, -1.158, -4.506], [-8.027, 2.317, -4.506], [-4.013, 2.317, -4.506], [-6.02, 5.793, -4.506], [-8.027, -4.634, -4.506], [-2.007, 5.793, -4.506], [-2.007, -1.158, -4.506], [-6.02, -1.158, -2.048], [-8.027, 2.317, -2.048], [-4.013, 2.317, -2.048], [-6.02, 5.793, -2.048], [-8.027, -4.634, -2.048], [-2.007, 5.793, -2.048], [-2.007, -1.158, -2.048], [-4.013, 0.0, -1.229], [-6.02, 3.476, -1.229], [-2.007, 3.476, -1.229], [-4.013, 6.951, -1.229], [-6.02, -3.476, -1.229], [-8.027, 0.0, -1.229], [-2.007, 10.427, -1.229], [-4.013, 0.0, 1.229], [-6.02, 3.476, 1.229], [-2.007, 3.476, 1.229], [-4.013, 6.951, 1.229], [-6.02, -3.476, 1.229], [-8.027, 0.0, 1.229], [0.0, 0.0, 1.229], [-2.007, 1.158, 2.048], [-4.013, 4.634, 2.048], [-8.027, -2.317, 2.048], [-2.007, 8.11, 2.048], [-4.013, -2.317, 2.048], [-6.02, 1.158, 2.048], [-8.027, 4.634, 2.048], [-2.007, 1.158, 4.506], [-4.013, 4.634, 4.506], [-8.027, -2.317, 4.506], [-2.007, 8.11, 4.506], [-4.013, -2.317, 4.506], [-6.02, 1.158, 4.506], [-8.027, 4.634, 4.506], [-8.027, -4.634, 5.325], [-2.007, 5.793, 5.325], [-6.02, -1.158, 5.325], [-8.027, 2.317, 5.325], [-2.007, -1.158, 5.325], [-4.013, 2.317, 5.325], [-6.02, 5.793, 5.325], [-8.094, 2.367, 7.763], [-1.938, 5.831, 7.762], [-2.017, -1.235, 7.764], [-6.015, 5.841, 7.791], [-6.064, -1.174, 7.793], [-7.992, -4.658, 7.792], [-4.026, -0.104, 8.627], [-6.11, 3.541, 8.627], [-1.911, 3.526, 8.628], [-0.1, -0.017, 8.714], [-4.015, 2.321, 7.984], [-8.0, 0.097, 8.716], [-3.95, 6.882, 8.717], [-6.02, -3.474, 8.768], [-6.608, 0.983, 11.031], [-1.546, 0.751, 11.033], [-3.879, 5.252, 11.033], [-4.302, -3.513, 11.068], [-6.831, -1.952, 11.07], [-6.919, -4.925, 11.07], [-9.142, 2.643, 11.071], [-3.721, 8.158, 11.074], [-9.198, -0.339, 11.074], [-1.414, 3.671, 11.092], [-6.468, 3.904, 11.092], [-4.146, -0.59, 11.093], [-4.009, 2.329, 11.078], [-2.006, 8.12, 13.157], [-2.163, 5.181, 13.158], [-4.936, 0.896, 13.172], [-2.466, -0.704, 13.16], [-7.25, 5.454, 13.162], [-7.411, 2.503, 13.16], [-4.792, 3.841, 13.173], [-5.105, -2.039, 13.162], [-2.314, 2.244, 13.172], [-7.712, -3.386, 13.163], [-4.619, 6.774, 13.167], [-7.888, -6.323, 13.166], [-7.561, -0.421, 13.167], [-4.015, 2.327, 14.572], [-4.326, -3.552, 14.567], [-6.945, -4.891, 14.567], [-3.856, 5.266, 14.574], [-6.639, 0.996, 14.574], [-6.794, -1.954, 14.568], [-1.55, 0.72, 14.574], [-3.704, 8.207, 14.57], [-9.112, 2.593, 14.57], [-9.263, -0.344, 14.57], [-1.392, 3.669, 14.576], [-4.165, -0.616, 14.577], [-6.489, 3.928, 14.577], [-4.94, 0.902, 15.991], [-2.316, 2.24, 15.991], [-4.787, 3.842, 15.992], [-2.161, 5.18, 15.989], [-2.471, -0.704, 15.99], [-7.411, 2.507, 15.99], [-2.008, 8.12, 15.988], [-7.256, 5.447, 15.988], [-7.718, -3.375, 15.988], [-5.094, -2.04, 15.989], [-4.631, 6.784, 15.989], [-7.565, -0.435, 15.989], [-7.873, -6.317, 15.989], [-6.483, 3.932, 17.412], [-9.107, 2.595, 17.41], [-6.638, 0.991, 17.412], [-3.704, 8.209, 17.411], [-9.261, -0.346, 17.411], [-6.792, -1.95, 17.41], [-4.322, -3.554, 17.41], [-3.859, 5.269, 17.412], [-1.389, 3.665, 17.411], [-6.946, -4.891, 17.41], [-4.013, 2.328, 17.412], [-1.543, 0.723, 17.411], [-4.168, -0.614, 17.412], [-7.41, 2.507, 18.836], [-2.007, 8.121, 18.835], [-7.564, -0.434, 18.836], [-4.631, 6.784, 18.836], [-2.162, 5.181, 18.836], [-7.718, -3.374, 18.835], [-7.255, 5.448, 18.836], [-4.786, 3.844, 18.837], [-2.316, 2.24, 18.836], [-7.872, -6.316, 18.834], [-4.94, 0.903, 18.836], [-2.47, -0.702, 18.835], [-5.094, -2.038, 18.835], [-6.483, 3.933, 20.26], [-9.107, 2.596, 20.257], [-6.638, 0.992, 20.258], [-3.704, 8.209, 20.258], [-9.262, -0.345, 20.258], [-6.791, -1.949, 20.258], [-4.321, -3.554, 20.26], [-3.86, 5.269, 20.26], [-1.389, 3.666, 20.257], [-6.945, -4.89, 20.258], [-4.014, 2.329, 20.259], [-1.543, 0.724, 20.256], [-4.168, -0.613, 20.258]]}, "structure_relaxed_in_r2scan": {"lattice_angstrom": [[-2.007, 10.427, 0.0], [-8.027, -6.951, 0.0], [2.462, -3.906, 37.759]], "species": ["W", "W", "W", "W", "W", "W", "W", "W", "W", "W", "W", "W", "W", "C", "C", "C", "C", "C", "C", "C", "C", "C", "C", "C", "C", "C", "W", "W", "W", "W", "W", "W", "W", "W", "W", "W", "W", "W", "W", "Ge", "Ge", "Ge", "Ge", "Ge", "Ge", "Ge", "Ge", "Ge", "Ge", "Ge", "Ge", "Ge", "Ge", "Ge", "Ge", "Ge", "Ge", "Ge", "Ge", "Ge", "Ge", "Ge", "Ge", "Ge", "Ge", "Ge", "Ge", "Ge", "Ge", "Ge", "Ge", "Ge", "Ge", "Ge", "Ge", "Ge", "Ge", "Ge", "Ge", "Ge", "Ge", "Ge", "Ge", "Ge", "Ge", "Ge", "Ge", "Ge", "Ge", "Ge", "Ge", "Ge", "Ge", "Ge", "Ge", "Ge", "Ge", "Ge", "Ge", "Ge", "Ge", "Ge", "Ge", "Ge", "Ge", "Ge", "Ge", "Ge", "Ge", "Ge", "Ge", "Ge", "Ge", "Ge", "Ge", "Ge", "Ge", "Ge", "Ge", "Ge", "Ge", "Ge", "Ge", "Ge", "Ge", "Ge", "Ge", "Ge", "Ge", "Ge", "Ge", "Ge", "Ge", "Ge", "Ge", "Ge", "Ge", "Ge", "Ge", "Ge", "Ge", "Ge", "Ge", "Ge", "Ge", "Ge", "Ge", "Ge", "Ge", "W", "W", "W", "W", "W", "W", "W", "W", "W", "W", "W", "W", "W", "C", "C", "C", "C", "C", "C", "C", "C", "C", "C", "C", "C", "C", "W", "W", "W", "W", "W", "W", "W", "W", "W", "W", "W", "W", "W", "C", "C", "C", "C", "C", "C", "C", "C", "C", "C", "C", "C", "C", "W", "W", "W", "W", "W", "W", "W", "W", "W", "W", "W", "W", "W", "C", "C", "C", "C", "C", "C", "C", "C", "C", "C", "C", "C", "C"], "cartesian_positions_angstrom": [[-10.026, 3.473, -16.066], [-7.865, -4.012, -16.062], [-7.402, 4.808, -16.063], [-2.46, 1.6, -16.064], [-2.153, 7.484, -16.061], [-2.618, -1.338, -16.061], [-2.308, 4.54, -16.072], [-7.557, 1.867, -16.062], [-4.932, 3.206, -16.071], [-4.777, 6.147, -16.072], [-5.24, -2.678, -16.065], [-5.086, 0.264, -16.064], [-7.71, -1.072, -16.066], [-1.534, 3.021, -14.624], [-6.639, 3.293, -14.625], [-3.849, 7.578, -14.618], [-1.701, 0.084, -14.62], [-7.093, -5.516, -14.621], [-9.245, 1.951, -14.62], [-4.006, 4.63, -14.646], [-6.933, -2.589, -14.624], [-4.316, -1.248, -14.624], [-6.788, 0.348, -14.626], [-1.389, 5.972, -14.623], [-6.477, 6.227, -14.625], [-4.154, 1.693, -14.623], [-10.025, 3.472, -13.287], [-2.315, 4.531, -13.28], [-4.943, 3.214, -13.28], [-4.769, 6.142, -13.28], [-2.152, 7.483, -13.236], [-7.412, 4.805, -13.24], [-2.458, 1.595, -13.238], [-7.87, -3.996, -13.244], [-5.223, -2.692, -13.263], [-7.726, -1.087, -13.264], [-2.634, -1.344, -13.243], [-7.542, 1.863, -13.244], [-5.091, 0.283, -13.262], [-4.014, 4.628, -11.108], [-6.552, 3.321, -11.105], [-1.579, 3.082, -11.111], [-3.873, 7.524, -11.111], [-1.594, -0.008, -11.088], [-7.231, -5.551, -11.08], [-9.197, 2.059, -11.082], [-6.769, -2.559, -11.098], [-4.427, -1.131, -11.094], [-6.85, 0.223, -11.104], [-1.426, 5.918, -11.056], [-4.148, 1.738, -11.058], [-6.417, 6.182, -11.063], [-10.033, 3.474, -8.664], [-4.008, 0.006, -8.704], [-8.034, 0.002, -8.706], [-4.011, 4.631, -7.928], [-6.019, -3.477, -8.704], [-3.994, 7.035, -8.625], [-1.94, 3.415, -8.62], [-6.104, 3.446, -8.614], [-1.981, 8.136, -7.764], [-1.992, 1.12, -7.763], [-8.063, 4.643, -7.765], [-6.037, 1.127, -7.782], [-7.993, -2.318, -7.781], [-4.024, -2.286, -7.782], [-8.027, -2.317, -5.325], [-2.007, 8.11, -5.325], [-6.02, 1.158, -5.325], [-8.027, 4.634, -5.325], [-2.007, 1.158, -5.325], [-4.013, 4.634, -5.325], [-4.013, -2.317, -5.325], [-6.02, -1.158, -4.506], [-8.027, 2.317, -4.506], [-4.013, 2.317, -4.506], [-6.02, 5.793, -4.506], [-8.027, -4.634, -4.506], [-2.007, 5.793, -4.506], [-2.007, -1.158, -4.506], [-6.02, -1.158, -2.048], [-8.027, 2.317, -2.048], [-4.013, 2.317, -2.048], [-6.02, 5.793, -2.048], [-8.027, -4.634, -2.048], [-2.007, 5.793, -2.048], [-2.007, -1.158, -2.048], [-4.013, 0.0, -1.229], [-6.02, 3.476, -1.229], [-2.007, 3.476, -1.229], [-4.013, 6.951, -1.229], [-6.02, -3.476, -1.229], [-8.027, 0.0, -1.229], [-2.007, 10.427, -1.229], [-4.013, 0.0, 1.229], [-6.02, 3.476, 1.229], [-2.007, 3.476, 1.229], [-4.013, 6.951, 1.229], [-6.02, -3.476, 1.229], [-8.027, 0.0, 1.229], [0.0, 0.0, 1.229], [-2.007, 1.158, 2.048], [-4.013, 4.634, 2.048], [-8.027, -2.317, 2.048], [-2.007, 8.11, 2.048], [-4.013, -2.317, 2.048], [-6.02, 1.158, 2.048], [-8.027, 4.634, 2.048], [-2.007, 1.158, 4.506], [-4.013, 4.634, 4.506], [-8.027, -2.317, 4.506], [-2.007, 8.11, 4.506], [-4.013, -2.317, 4.506], [-6.02, 1.158, 4.506], [-8.027, 4.634, 4.506], [-8.027, -4.634, 5.325], [-2.007, 5.793, 5.325], [-6.02, -1.158, 5.325], [-8.027, 2.317, 5.325], [-2.007, -1.158, 5.325], [-4.013, 2.317, 5.325], [-6.02, 5.793, 5.325], [-8.057, 2.343, 7.751], [-1.964, 5.812, 7.75], [-2.006, -1.201, 7.752], [-6.027, 5.852, 7.796], [-6.06, -1.189, 7.799], [-7.971, -4.654, 7.801], [-4.027, -0.082, 8.62], [-6.082, 3.536, 8.615], [-1.921, 3.504, 8.621], [-0.023, -0.06, 8.675], [-4.013, 2.32, 7.924], [-8.059, 0.056, 8.667], [-3.942, 6.953, 8.668], [-6.016, -3.472, 8.77], [-6.52, 0.953, 11.046], [-1.543, 0.861, 11.042], [-3.976, 5.208, 11.045], [-4.288, -3.454, 11.079], [-6.909, -1.997, 11.071], [-6.851, -4.971, 11.075], [-9.228, 2.739, 11.093], [-3.779, 8.043, 11.081], [-9.046, -0.34, 11.09], [-1.404, 3.697, 11.087], [-6.486, 3.895, 11.086], [-4.126, -0.626, 11.089], [-4.008, 2.314, 11.109], [-2.014, 8.122, 13.183], [-2.164, 5.189, 13.211], [-4.928, 0.89, 13.257], [-2.462, -0.702, 13.219], [-7.241, 5.449, 13.232], [-7.415, 2.505, 13.211], [-4.808, 3.831, 13.262], [-5.109, -2.032, 13.229], [-2.314, 2.262, 13.257], [-7.722, -3.397, 13.234], [-4.623, 6.759, 13.261], [-7.904, -6.311, 13.256], [-7.541, -0.417, 13.26], [-4.012, 2.33, 14.621], [-4.327, -3.549, 14.605], [-6.941, -4.891, 14.605], [-3.85, 5.256, 14.606], [-6.632, 1.004, 14.609], [-6.794, -1.954, 14.602], [-1.561, 0.727, 14.607], [-3.7, 8.21, 14.59], [-9.112, 2.595, 14.59], [-9.263, -0.335, 14.589], [-1.39, 3.679, 14.606], [-4.157, -0.621, 14.604], [-6.496, 3.926, 14.607], [-4.936, 0.902, 16.049], [-2.316, 2.245, 16.05], [-4.786, 3.84, 16.05], [-2.159, 5.183, 16.04], [-2.469, -0.702, 16.04], [-7.413, 2.509, 16.04], [-2.005, 8.121, 16.031], [-7.255, 5.449, 16.043], [-7.717, -3.374, 16.042], [-5.093, -2.04, 16.043], [-4.629, 6.786, 16.046], [-7.564, -0.43, 16.045], [-7.874, -6.317, 16.044], [-6.486, 3.931, 17.449], [-9.108, 2.595, 17.445], [-6.639, 0.994, 17.45], [-3.703, 8.21, 17.444], [-9.264, -0.342, 17.445], [-6.791, -1.949, 17.448], [-4.323, -3.553, 17.448], [-3.857, 5.271, 17.449], [-1.389, 3.669, 17.449], [-6.946, -4.887, 17.449], [-4.014, 2.33, 17.454], [-1.544, 0.724, 17.448], [-4.166, -0.612, 17.449], [-7.41, 2.507, 18.868], [-2.006, 8.122, 18.865], [-7.563, -0.432, 18.868], [-4.629, 6.785, 18.868], [-2.16, 5.183, 18.869], [-7.717, -3.373, 18.868], [-7.254, 5.448, 18.868], [-4.785, 3.844, 18.87], [-2.315, 2.241, 18.868], [-7.872, -6.316, 18.866], [-4.939, 0.903, 18.87], [-2.468, -0.701, 18.866], [-5.093, -2.038, 18.869], [-6.484, 3.932, 20.29], [-9.107, 2.595, 20.288], [-6.638, 0.994, 20.29], [-3.703, 8.21, 20.287], [-9.263, -0.343, 20.29], [-6.791, -1.949, 20.29], [-4.323, -3.552, 20.289], [-3.858, 5.271, 20.289], [-1.388, 3.668, 20.29], [-6.947, -4.886, 20.288], [-4.015, 2.329, 20.289], [-1.544, 0.724, 20.284], [-4.169, -0.611, 20.289]]}}], "notes_on_the_results": {"notes": ["the search could add or remove atoms at the chemical potentials given, as if from a reservoir, and the interface energy includes what that gained; had the two crystals been their only source, with pure elements left over, the same cells would give 2.81 J/m², or less if those elements reacted in turn"]}, "run_times": ["structure search with the learned potential PET-MAD, 7 runs (125 to 227 atoms): 577 to 1,370 s each on 16 vCPUs (AMD EPYC).", "r²SCAN relaxation in our DFT code, 2 runs (227 atoms): 211 to 241 s each on 60 vCPUs (AMD EPYC).", "r²SCAN single point in our DFT code (227 atoms): 757 s on 60 vCPUs (AMD EPYC).", "r²SCAN single point in our DFT code (227 atoms): 328 s on 60 vCPUs (AMD EPYC)."]}